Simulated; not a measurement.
{"formula": "AgZn2AlSe4", "space_group": "I-42m", "property": "surface energy and band edges", "of": {"face": "(0 0 1)", "termination": "half a plane of Zn, with 2 Se at 1.36 Å beneath it as cut"}, "method": {"name": "r²SCAN on a slab, with HSE06 for the band edges that are marked so", "program": "dft", "known_error": "In our tests on ten faces, ionisation energies were on average 0.4 eV off in HSE06 and 0.8 in r²SCAN, and up to 1.1 and 1.7 too low (MgO), and seven faces' affinities 0.3 and 0.4 eV off on average, and up to 0.9 and 1.2; the surface energy is untested."}, "notes": ["The cut leaves half of one plane on each side, and a face that ends in a whole plane can have very different values.", "The cut breaks 11.8 Zn–Se (2.47 Å) bonds per nm², for the two new faces together.", "The slab is bare and stoichiometric. A learned potential (PET-OMat) chose its cut and starting positions, from which r²SCAN relaxed it, with its middle held. A reconstruction may have been missed.", "The remaining notes are on the crystal's structure and ground state.", "r²SCAN puts Cu's and Ag's filled d levels too high, so such a compound's gap is typically 0.6 to 1.1 eV too narrow, and can close."], "caution": "Some of these results are doubtful; see the notes after them.", "values": {"surface_energy_J_per_m2": 0.46, "ionisation_energy_eV": 5.67, "electron_affinity_eV": 4.01, "ionisation_energy_hse06_eV": 6.04, "electron_affinity_hse06_eV": 3.83, "gap_at_face_eV": 1.66, "tensile_surface_stress_averaged_over_directions_N_per_m": -0.1, "outer_atoms_move_out_from_slab_middle_A": {"Zn": -1.32}}, "structure": {"cell": {"a": 5.813, "c": 11.202}, "sites": [["Ag", "2a", 0, 0, 0], ["Zn", "4d", 0, 0.5, 0.25], ["Al", "2b", 0, 0, 0.5], ["Se", "8i", 0.2328, 0.2328, 0.3714]], "relaxed_in": "r²SCAN", "starting_structure": "a calculated one, made by putting other elements into a structure from the Materials Project or the Crystallography Open Database and relaxing it with the learned potential PET-OMat", "slab": {"atoms": 32, "thickness_A": 22.4, "surface_cell": {"a": 5.81, "b": 5.81, "gamma": 90.0}}}, "ground_state": {"method": "r²SCAN", "program": "dft", "energy_above_hull_meV_per_atom": 10, "magnetic_order": "none"}, "notes_on_the_results": {"notes": ["Relaxing moves Zn atoms by up to 1.3 Å, so the values are of a face that has rearranged, and may no longer end as it was cut."]}, "run_times": {"this_property": ["The learned potential PET-OMat, first guess at the structure, which DFT may not use (8 atoms): 8 s on 4 vCPUs (AMD EPYC).", "The learned potential PET-OMat, screening and relaxations of candidate slabs, 3 runs (at most 128 atoms): from 37 s (1 face) to 4.5 min (13 faces) on 16 vCPUs, summing to 6.5 min.", "r²SCAN single point, 3 runs (cell with vacuum): from 25 s (40 atoms, 9 k-points) to 86 s (64 atoms, 8 k-points) on 16 vCPUs (Intel Xeon), summing to 2.4 min.", "r²SCAN single point, 5 runs (cell with vacuum): from 26 s (24 atoms, 4 k-points) to 96 s (32 atoms, 16 k-points) on 4 vCPUs (Intel Xeon), summing to 4.5 min.", "r²SCAN single point, 5 runs: from 5 s (8 atoms, 54 k-points) to 3.5 min (48 atoms, 8 k-points, cell with vacuum) on 4 vCPUs, summing to 4.5 min.", "r²SCAN relaxation in a fixed cell, 2 runs (cell with vacuum, 5 steps): 24 s (24 atoms, 9 k-points) and 42 s (48 atoms, 6 k-points) on 16 vCPUs (AMD EPYC).", "r²SCAN relaxation in a fixed cell, 4 runs (cell with vacuum): from 24 s (32 atoms, 9 k-points, 2 steps) to 1.9 min (64 atoms, 6 k-points, 5 steps) on 16 vCPUs (Intel Xeon), summing to 3.7 min.", "r²SCAN single point with band energies, 3 runs (cell with vacuum): from 82 s (32 atoms, 16 k-points, bands at 28 k-points) to 3.0 min (64 atoms, 8 k-points, bands at 18 k-points) on 16 vCPUs (Intel Xeon), summing to 6.3 min.", "r²SCAN single point with band energies (8 atoms, 75 k-points, bands at 1 k-point): 9 s on 4 vCPUs (Intel Xeon).", "HSE06 single point with band energies (8 atoms, 75 k-points, bands at 3 k-points): 27 s on 16 vCPUs (Intel Xeon).", "HSE06 single point, 3 runs (cell with vacuum): from 61 s (24 atoms, 4 k-points) to 4.5 min (48 atoms, 3 k-points) on 16 vCPUs (Intel Xeon), summing to 7.5 min.", "Together these used 8.1 vCPU-hours.", "These runs were for 3 cuts of its faces together."]}}